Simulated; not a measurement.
{"material": "Ag(001) on La₂SiO₅(100) (X1 oxyorthosilicate structure)", "family": "metal films on oxides and halides", "design": {"metal": "Ag(001)", "substrate": "La2SiO5(100)"}, "interface": "Ag(001) on La₂SiO₅(100) (X1 oxyorthosilicate structure)", "metal_structure": "fcc", "model": "A clean film on a clean face, at 0 K. It is strained to a common cell with at least six of its atoms to a layer, and never to a smaller one or a multiple of that, even where the two lattices match, so it usually meets the face at many different sites. The work of adhesion is the work to part them, or twice the metal's surface energy if that is less. The contact angle follows from it by the Young–Dupré equation.", "method": "r²SCAN+rVV10 with PAW at 450 eV, in the DFT code. The learned potential PET-MAD searched for the face's reconstruction and the film's placing, and DFT relaxed the lowest that it found, with the ceramic's lower half held and the film's outer layers rigid. There is no dipole correction. Each material's crystal and surface energy, and an insulator's band edges, were calculated once beforehand, and aren't among this design's timed runs.", "check_against_measurements": {"summary": "The work of adhesion was compared with published wetting, mostly read at second hand (Harding 1970, Ogino 1973, Li 1992, Gladkikh 2015, and others). Nearly all is of liquid drops, whose works were divided by 0.78, the median ratio of the liquids' measured tensions to the calculated surface energies. On 46 pairs, changes were 0.73 J/m² off, against 0.84 for predicting none, but changes of substrate alone were no better than predicting none, and Fe, Co and Ni on silica came out about 1 J/m² too low. So the least change is supported only for a change of metal. A single contact angle, fitted to all pairs, does better, at 0.60. Pairs that reacted in the laboratory were left out, though some are allowed here, such as Ti on MgO. The angle was not scored, and the height and the barrier are unchecked. Three pairs that were found later, on Y₂O₃ and BaTiO₃, were missed by 0.4 to 0.6 J/m², and leave those figures nearly as they are. Only 16 of the listed crystals were compared, so the rest are unchecked, as are films of Sb, Bi and compounds.", "properties": {"work of adhesion": {"bar": "missed, with an error in a change of 0.73 J/m² where at most 0.45 was allowed, and 73% of signs right where 80% were needed", "least_change_taken_as_resolved": "0.8 J/m²"}}, "failed": {"a work of adhesion's change between two substrates": "an error in a change of 0.68 J/m², against a bar of 0.45 and 0.60 for predicting no change"}}, "work_of_adhesion_J_per_m2": 0.75, "work_to_part_J_per_m2": 0.75, "work_to_part_before_sides_relax_J_per_m2": 0.89, "work_to_part_by_PET_MAD_J_per_m2": 0.45, "given_back_as_sides_relax_J_per_m2": {"film": 0.06, "ceramic": 0.08}, "contact_angle_degrees": 115, "metal_surface_energy_J_per_m2": 1.29, "ceramic_surface_energy_mean_of_both_faces_J_per_m2": 1.08, "first_layer_above_highest_ceramic_atom_angstrom": 2.52, "first_layer_to_nearest_ceramic_atom": {"Ag–O": {"least_angstrom": 2.37, "mean_angstrom": 3.09, "film_atoms": 13, "film_atoms_near_the_least": 4, "near_means_within_angstrom": 0.35}, "Ag–La": {"least_angstrom": 3.04, "mean_angstrom": 3.52, "film_atoms": 13, "film_atoms_near_the_least": 2, "near_means_within_angstrom": 0.35}, "Ag–Si": {"least_angstrom": 3.36, "mean_angstrom": 4.01, "film_atoms": 13, "film_atoms_near_the_least": 4, "near_means_within_angstrom": 0.35}}, "in_the_top_angstrom_of_a_cell_of_the_bare_face": "6 O, 2 La and 2 Si", "area_angstrom2": 104.9, "film_principal_strains": [0.0158, -0.043], "angle_as_laid_between_film_shortest_in_plane_bond_and_face_shortest_repeat_degrees": 12.0, "k_mesh": [3, 3, 1], "electron_barrier_with_HSE06_edges_eV": 2.84, "ceramic_HSE06_gap_on_its_mesh_eV": 6.28, "barrier_range_over_the_middle_atoms_eV": 0.8, "barrier_definition": "The bulk's HSE06 conduction edge, lined up on the electrostatic potential at the slab's middle atoms, less the slab's r²SCAN+rVV10 Fermi level. The range is the span of those atoms' line-ups. That span is between single sites of a thin, relaxed slab, and isn't the mean's error. In 173 test designs the innermost atoms alone moved the mean by at most about 0.25 eV.", "bulk_HSE06_and_r2SCAN_edges_seconds_on_16_CPUs": 377, "crystals": ["La₂SiO₅ is indexed in P21/c, with a = 9.288 Å, b = 7.463 Å, c = 7.031 Å, β = 108.5°, as DFT relaxed it. It started from the Materials Project's entry mp-5152, which PET-MAD relaxed first."], "structure_relaxed_by_PET_MAD": {"cell_angstrom": [[-7.463, 7.031, 0.0], [-7.463, -7.031, 0.0], [0.0, 0.0, 26.717]], "elements": ["O", "O", "O", "O", "La", "La", "La", "La", "O", "O", "O", "O", "Si", "Si", "Si", "Si", "O", "O", "O", "O", "O", "O", "O", "O", "O", "O", "O", "O", "La", "La", "La", "La", "La", "La", "La", "La", "O", "O", "O", "O", "O", "O", "O", "O", "O", "O", "O", "O", "Si", "Si", "Si", "Si", "O", "O", "O", "O", "La", "La", "La", "La", "O", "O", "O", "O", "Ag", "Ag", "Ag", "Ag", "Ag", "Ag", "Ag", "Ag", "Ag", "Ag", "Ag", "Ag", "Ag", "Ag", "Ag", "Ag", "Ag", "Ag", "Ag", "Ag", "Ag", "Ag", "Ag", "Ag", "Ag", "Ag", "Ag", "Ag", "Ag", "Ag", "Ag", "Ag", "Ag", "Ag", "Ag", "Ag", "Ag", "Ag", "Ag", "Ag", "Ag", "Ag", "Ag", "Ag", "Ag", "Ag", "Ag", "Ag", "Ag", "Ag", "Ag", "Ag"], "positions_angstrom": [[-9.522, -3.655, 5.5], [-9.522, 3.376, 5.5], [-9.131, -0.139, 5.501], [-1.668, -0.139, 5.501], [-4.406, 3.272, 5.561], [-4.406, -3.76, 5.561], [-14.246, -0.244, 5.561], [-6.784, -0.244, 5.561], [-11.643, -1.433, 5.518], [-4.18, -1.433, 5.518], [-7.01, 2.082, 5.517], [-7.01, -4.949, 5.517], [-8.054, -3.838, 6.141], [-8.054, 3.194, 6.141], [-10.6, -0.322, 6.142], [-3.137, -0.322, 6.142], [-4.153, 1.001, 6.192], [-11.616, 1.001, 6.192], [-7.038, 4.517, 6.192], [-7.038, -2.514, 6.192], [-8.333, -4.089, 7.774], [-8.333, 2.943, 7.774], [-10.321, -0.572, 7.774], [-2.858, -0.572, 7.774], [-14.023, -0.21, 7.823], [-6.56, -0.21, 7.823], [-4.633, 3.306, 7.822], [-4.633, -3.725, 7.822], [-4.654, 0.99, 8.697], [-12.117, 0.99, 8.697], [-6.54, 4.506, 8.697], [-6.54, -2.526, 8.697], [-0.936, 0.775, 9.01], [-8.408, 0.764, 8.995], [-10.253, -2.75, 9.001], [-10.25, 4.285, 8.998], [-2.827, 1.956, 9.834], [-10.291, 1.945, 9.812], [-8.368, -1.577, 9.837], [-8.367, 5.477, 9.807], [-12.147, -1.261, 9.928], [-4.704, -1.252, 9.94], [-6.486, 2.23, 9.927], [-6.52, -4.739, 9.926], [-7.858, -6.274, 11.476], [-7.923, 0.748, 11.472], [-10.743, -2.756, 11.483], [-3.282, -2.746, 11.466], [-11.807, -1.469, 11.552], [-4.309, -1.441, 11.551], [-6.89, 2.055, 11.537], [-6.837, -4.96, 11.554], [-7.89, -3.822, 12.112], [-7.952, 3.223, 11.969], [-10.774, -0.304, 12.075], [-3.239, -0.283, 12.02], [-8.267, -1.498, 12.156], [-8.232, 5.526, 12.14], [-2.969, 2.019, 12.154], [-10.427, 2.022, 12.142], [-5.754, 5.35, 12.31], [-5.686, -1.559, 12.388], [-5.515, 1.896, 12.373], [-12.873, 1.942, 12.294], [-19.145, 7.575, 14.978], [-15.157, 2.804, 14.856], [-14.566, 0.099, 15.002], [-18.421, 4.91, 14.962], [-17.935, 2.229, 15.19], [-17.428, -0.471, 14.951], [-16.8, -3.184, 15.004], [-21.264, 4.46, 14.822], [-20.771, 1.707, 14.743], [-20.329, -1.066, 14.731], [-12.252, 3.26, 14.882], [-23.684, 1.128, 15.018], [-15.671, 5.492, 15.202], [-10.514, 2.24, 17.047], [-13.887, 4.394, 17.037], [-13.37, 1.7, 17.027], [-17.425, 6.573, 17.109], [-16.787, 3.847, 17.146], [-16.21, 1.128, 17.091], [-15.655, -1.576, 17.04], [-20.275, 6.001, 17.05], [-19.72, 3.302, 17.044], [-19.168, 0.566, 17.021], [-18.569, -2.101, 16.996], [-22.483, 2.787, 16.981], [-21.9, 0.105, 17.038], [-19.105, 7.636, 19.179], [-15.086, 2.768, 19.179], [-14.512, 0.064, 19.179], [-18.531, 4.932, 19.179], [-17.957, 2.227, 19.179], [-17.383, -0.477, 19.179], [-16.809, -3.182, 19.179], [-21.401, 4.391, 19.179], [-20.827, 1.686, 19.179], [-20.253, -1.018, 19.179], [-12.216, 3.309, 19.179], [-23.698, 1.146, 19.179], [-15.66, 5.472, 19.179], [-10.494, 2.227, 21.217], [-13.938, 4.391, 21.217], [-13.364, 1.686, 21.217], [-17.383, 6.554, 21.217], [-16.809, 3.85, 21.217], [-16.235, 1.146, 21.217], [-15.66, -1.559, 21.217], [-20.253, 6.013, 21.217], [-19.679, 3.309, 21.217], [-19.105, 0.605, 21.217], [-18.531, -2.1, 21.217], [-22.549, 2.768, 21.217], [-21.975, 0.064, 21.217]]}, "structure_relaxed_by_DFT": {"cell_angstrom": [[-7.463, 7.031, 0.0], [-7.463, -7.031, 0.0], [0.0, 0.0, 26.717]], "elements": ["O", "O", "O", "O", "La", "La", "La", "La", "O", "O", "O", "O", "Si", "Si", "Si", "Si", "O", "O", "O", "O", "O", "O", "O", "O", "O", "O", "O", "O", "La", "La", "La", "La", "La", "La", "La", "La", "O", "O", "O", "O", "O", "O", "O", "O", "O", "O", "O", "O", "Si", "Si", "Si", "Si", "O", "O", "O", "O", "La", "La", "La", "La", "O", "O", "O", "O", "Ag", "Ag", "Ag", "Ag", "Ag", "Ag", "Ag", "Ag", "Ag", "Ag", "Ag", "Ag", "Ag", "Ag", "Ag", "Ag", "Ag", "Ag", "Ag", "Ag", "Ag", "Ag", "Ag", "Ag", "Ag", "Ag", "Ag", "Ag", "Ag", "Ag", "Ag", "Ag", "Ag", "Ag", "Ag", "Ag", "Ag", "Ag", "Ag", "Ag", "Ag", "Ag", "Ag", "Ag", "Ag", "Ag", "Ag", "Ag", "Ag", "Ag", "Ag", "Ag"], "positions_angstrom": [[-9.522, -3.655, 5.5], [-9.522, 3.376, 5.5], [-9.131, -0.139, 5.501], [-1.668, -0.139, 5.501], [-4.406, 3.272, 5.561], [-4.406, -3.76, 5.561], [-14.246, -0.244, 5.561], [-6.784, -0.244, 5.561], [-11.643, -1.433, 5.518], [-4.18, -1.433, 5.518], [-7.01, 2.082, 5.517], [-7.01, -4.949, 5.517], [-8.054, -3.838, 6.141], [-8.054, 3.194, 6.141], [-10.6, -0.322, 6.142], [-3.137, -0.322, 6.142], [-4.153, 1.001, 6.192], [-11.616, 1.001, 6.192], [-7.038, 4.517, 6.192], [-7.038, -2.514, 6.192], [-8.333, -4.089, 7.774], [-8.333, 2.943, 7.774], [-10.321, -0.572, 7.774], [-2.858, -0.572, 7.774], [-14.023, -0.21, 7.823], [-6.56, -0.21, 7.823], [-4.633, 3.306, 7.822], [-4.633, -3.725, 7.822], [-4.654, 0.99, 8.697], [-12.117, 0.99, 8.697], [-6.54, 4.506, 8.697], [-6.54, -2.526, 8.697], [-0.93, 0.774, 8.994], [-8.404, 0.762, 8.969], [-10.264, -2.746, 8.989], [-10.253, 4.282, 8.976], [-2.83, 1.965, 9.83], [-10.289, 1.948, 9.8], [-8.366, -1.571, 9.833], [-8.368, 5.484, 9.797], [-12.156, -1.247, 9.947], [-4.705, -1.244, 9.939], [-6.489, 2.242, 9.932], [-6.514, -4.73, 9.942], [-7.85, -6.272, 11.485], [-7.927, 0.755, 11.475], [-10.757, -2.752, 11.493], [-3.286, -2.746, 11.467], [-11.82, -1.466, 11.571], [-4.311, -1.442, 11.547], [-6.894, 2.06, 11.539], [-6.826, -4.962, 11.568], [-7.867, -3.828, 12.159], [-7.949, 3.222, 12.002], [-10.803, -0.304, 12.126], [-3.252, -0.287, 12.042], [-8.218, -1.502, 12.132], [-8.238, 5.53, 12.112], [-2.994, 2.021, 12.134], [-10.417, 2.015, 12.115], [-5.77, 5.344, 12.333], [-5.692, -1.559, 12.384], [-5.518, 1.897, 12.378], [-12.864, 1.947, 12.32], [-19.12, 7.56, 14.894], [-15.138, 2.81, 14.814], [-14.554, 0.104, 14.928], [-18.435, 4.892, 14.922], [-17.913, 2.225, 15.163], [-17.409, -0.475, 14.911], [-16.806, -3.19, 14.948], [-21.266, 4.452, 14.755], [-20.778, 1.69, 14.718], [-20.312, -1.078, 14.711], [-12.241, 3.247, 14.811], [-23.687, 1.133, 14.984], [-15.684, 5.491, 15.176], [-10.518, 2.235, 16.952], [-13.883, 4.379, 16.952], [-13.359, 1.69, 16.938], [-17.436, 6.573, 17.031], [-16.784, 3.844, 17.072], [-16.191, 1.122, 17.008], [-15.641, -1.581, 16.94], [-20.27, 6.002, 16.954], [-19.728, 3.301, 16.959], [-19.157, 0.561, 16.944], [-18.563, -2.106, 16.917], [-22.489, 2.785, 16.911], [-21.895, 0.102, 16.961], [-19.101, 7.634, 19.062], [-15.082, 2.766, 19.062], [-14.508, 0.062, 19.062], [-18.527, 4.93, 19.062], [-17.953, 2.225, 19.062], [-17.379, -0.479, 19.062], [-16.805, -3.184, 19.062], [-21.397, 4.389, 19.062], [-20.823, 1.684, 19.062], [-20.249, -1.02, 19.062], [-12.212, 3.307, 19.062], [-23.694, 1.144, 19.062], [-15.657, 5.47, 19.062], [-10.49, 2.225, 21.1], [-13.934, 4.389, 21.1], [-13.36, 1.684, 21.1], [-17.379, 6.552, 21.1], [-16.805, 3.848, 21.1], [-16.231, 1.144, 21.1], [-15.657, -1.561, 21.1], [-20.249, 6.011, 21.1], [-19.675, 3.307, 21.1], [-19.101, 0.603, 21.1], [-18.527, -2.102, 21.1], [-22.546, 2.766, 21.1], [-21.971, 0.062, 21.1]]}, "run_times": ["search of a film's placings with PET-MAD (116 atoms): 91 s on 16 vCPUs (AMD EPYC).", "r²SCAN+rVV10 relaxation of a slab, 5 runs (52 to 116 atoms): 53 to 561 s each on 16 vCPUs (AMD EPYC, Intel Xeon).", "r²SCAN+rVV10 levels of a slab (116 atoms): 90 s on 16 vCPUs (AMD EPYC)."]}